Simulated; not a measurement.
{"material": "Co on Cd₂SeTe(001)", "family": "semiconductors under one contact", "design": {"semiconductor": "Cd2SeTe", "face": "(001)", "contact": "Co"}, "name": "Co on Cd₂SeTe(001)", "semiconductor": "Cd2SeTe", "semiconductor_face": "(001)", "contact": "Co", "contact_structure": "hcp", "contact_space_group": "P6_3/mmc", "spin": "collinear, started from parallel moments", "terminating_element": null, "segregated_element": null, "method": "Periodic cells of alternating semiconductor and contact, each with two interfaces and its own orientation of the contact, which takes the strain. The learned potential PET-MAD chose each cell's endings and arrangement. Our DFT code then relaxed all but the semiconductor's middle in r²SCAN (PAW, 480 eV). A barrier joins r²SCAN's Fermi level to the bulk's HSE06 band edges through the electrostatic potential in that middle, with spin–orbit coupling in the valence edge. It and the interface energy are means of the cell's two interfaces. The interface energy is against the bulk semiconductor and the strained contact, whose strain energy is r²SCAN's, at the chemical potentials given, which are in the middle of any range that is left free, and against the pure element for any added atoms. What any stress in that crystal adds to their difference is taken out. The comparison with measurements doesn't test that strain energy. The interface energy with no reservoir has each cell at the potentials that favour it least, of those that the two crystals allow with the difference between the two mixed elements held as given. A relaxation has settled once its forces are under 0.12 eV/Å and the next step promises under 0.03 eV, or once they are under 0.35 eV/Å and two steps have gained under 0.03 eV.", "check_against_measurements": {"summary": "The calculated electron barriers were compared with 84 published values, for cleanly laid metals and a few silicides on 16 semiconductors, and their difference between two semiconductors under one contact was 0.42 eV off (root mean square), or 0.38 eV without two partly finished cases. Diamond, SiC, GaN and ZnO were then set aside, as their barriers had been 0.6 to 1.2 eV off in separate checks of changing the contact, and on the other eleven it was 0.30 eV off, against 0.58 eV for predicting none, with barriers that were 0.16 eV too low on average, and nearly 0.4 eV on ZnS, ZnTe and CdTe. The difference between two contacts on one III–V crystal was worse than predicting none, and so was that between two nitrides or other such compounds on Si or Ge. On Ge, counting a later comparison, six of the seven contacts that were calculated under 0.35 eV measure 0.49 to 0.60. The ordered alloys, InAs, GaSb, AlSb, AlP, BP, BAs, BeTe, CdSe, the polar faces of CdS, compound contacts on any of these but Si and Ge, hole barriers, interface energies and the effect of changing the face are unchecked.", "properties": {"electron barrier": {"bar": "missed, with an error in a change of 0.42 eV, against a bar of 0.40 and 1.50 for predicting no change, once two partly finished cases are counted", "least_change_taken_as_resolved": "0.45 eV"}}, "failed": {"a barrier's change between two contacts on one III–V crystal": "an error in a change of 0.22 eV, against a bar of 0.40 and 0.17 for predicting no change", "a barrier's change between two nitrides or other such compounds on Si or Ge": "an error in a change of 0.36 eV, against a bar of 0.40 and 0.26 for predicting no change"}}, "notes": ["with one cell, the barrier is that of the arrangement found, and another search could give a different one", "every interface is clean and at 0 K; the search lets the outer 3 to 4 Å of each crystal mix, which for a reactive metal can take up most or all of the contact, as that may be only 11 Å thick", "the search is short and can miss the lowest arrangement, and the barriers have no image lowering or band bending", "the k-mesh is shifted to leave out the zone's centre, so states at a band's very edge aren't sampled; a negative barrier means that the Fermi level lies in the band, and its size is rough", "VASP supplied the band edges' small steps from the k-mesh to the true extrema, and the spin–orbit shift", "the two mixed elements' chemical potentials differ as the energies of formation of CdSe and CdTe do, or as nearly as the contact allows", "Cd₂SeTe is an ordered crystal, which stands for the alloy with equal parts", "a parent compound's calculated gap is 0.2 to 0.4 eV too narrow, so this crystal's is probably narrower than the real alloy's"], "caution": "Some of these results are doubtful; see the notes after them.", "electron_barrier_eV": 0.33, "hole_barrier_eV": 0.77, "hse06_band_gap_eV": 1.1, "interface_energy_J_per_m2": 1.42, "interface_energy_with_no_reservoir_J_per_m2": 1.64, "values_are": "means over the cells", "cells_without_a_result": 1, "barrier_standard_error_eV": 0.14, "barrier_standard_error_is": "from the 0.14 eV by which such a contact's cells usually scatter", "chemical_potentials_against_the_elements_eV": {"Cd": -0.55, "Se": -0.95, "Te": -0.55, "Co": 0.0}, "cells": [{"contact_face": "(10-11)", "contact_strains_percent": [4.1, -1.1], "area_angstrom2": 81.0, "formula": "Cd32Co98Se20Te16", "electron_barrier_eV": 0.33, "hole_barrier_eV": 0.77, "interface_energy_J_per_m2": 1.42, "k_mesh": [4, 4, 1], "largest_force_eV_per_angstrom": 0.054, "relaxation_settled": true, "thickest_mixed_layer_angstrom": 0.0, "contact_atoms": 98, "contact_atoms_over_3.6_angstrom_from_the_semiconductors": 62, "structure_from_the_learned_potential": {"lattice_angstrom": [[0.0, 9.002, 0.0], [-9.0, -4.501, 0.0], [-1.631, 1.122, 38.421]], "species": ["Co", "Co", "Co", "Co", "Co", "Co", "Co", "Co", "Co", "Co", "Co", "Co", "Co", "Co", "Co", "Co", "Co", "Co", "Co", "Co", "Co", "Co", "Co", "Co", "Co", "Co", "Co", "Co", "Se", "Se", "Se", "Se", "Cd", "Cd", "Cd", "Cd", "Te", "Te", "Te", "Te", "Cd", "Cd", "Cd", "Cd", "Se", "Se", "Se", "Se", "Cd", "Cd", "Cd", "Cd", "Te", "Te", "Te", "Te", "Cd", "Cd", "Cd", "Cd", "Se", "Se", "Se", "Se", "Cd", "Cd", "Cd", "Cd", "Te", "Te", "Te", "Te", "Cd", "Cd", "Cd", "Cd", "Se", "Se", "Se", "Se", "Cd", "Cd", "Cd", "Cd", "Te", "Te", "Te", "Te", "Cd", "Cd", "Cd", "Cd", "Se", "Se", "Se", "Se", "Co", "Co", "Co", "Co", "Co", "Co", "Co", "Co", "Co", "Co", "Co", "Co", "Co", "Co", "Co", "Co", "Co", "Co", "Co", "Co", "Co", "Co", "Co", "Co", "Co", "Co", "Co", "Co", "Co", "Co", "Co", "Co", "Co", "Co", "Co", "Co", "Co", "Co", "Co", "Co", "Co", "Co", "Co", "Co", "Co", "Co", "Co", "Co", "Co", "Co", "Co", "Co", "Co", "Co", "Co", "Co", "Co", "Co", "Co", "Co", "Co", "Co", "Co", "Co", "Co", "Co", "Co", "Co", "Co", "Co"], "cartesian_positions_angstrom": [[-7.353, 2.211, -17.245], [-6.109, -2.288, -17.249], [-8.661, -2.299, -17.216], [-4.8, 2.201, -17.221], [-0.964, 6.704, -17.183], [-3.499, 6.706, -17.19], [-2.232, 2.228, -17.165], [-7.355, -0.212, -16.899], [-6.107, 4.288, -16.901], [-8.684, 4.279, -16.877], [-4.778, -0.22, -16.881], [-0.955, 4.276, -16.854], [-3.504, 4.277, -16.859], [-2.231, -0.193, -16.85], [-8.606, 1.226, -15.434], [-4.853, 5.725, -15.442], [-6.122, 1.203, -15.38], [-7.334, -3.299, -15.38], [-3.496, 1.232, -15.353], [-0.964, 1.233, -15.354], [-2.229, 5.718, -15.221], [-7.345, 3.263, -15.153], [-6.114, -1.238, -15.153], [-8.524, -1.244, -15.138], [-4.933, 3.256, -15.141], [-1.011, 7.784, -15.098], [-3.453, -1.219, -15.102], [-2.234, 3.31, -15.006], [-4.815, 0.062, -13.81], [-8.644, 4.564, -13.81], [-0.682, 4.59, -13.777], [-3.784, 4.597, -13.776], [-2.246, 1.883, -12.822], [-6.657, 2.294, -12.825], [-6.84, -2.189, -12.824], [-2.244, 7.127, -12.731], [-8.954, 2.272, -10.987], [-4.551, -2.229, -10.989], [-4.467, 2.232, -10.967], [-0.036, 2.232, -10.966], [-0.034, 4.514, -9.307], [-4.474, 4.514, -9.308], [-4.538, -0.01, -9.258], [-8.968, 4.49, -9.256], [-6.788, -0.0, -7.802], [-6.72, 4.501, -7.801], [-2.254, -0.003, -7.811], [-2.255, 4.504, -7.8], [-6.75, -2.25, -6.324], [-6.75, 2.25, -6.324], [-2.25, 6.751, -6.324], [-2.25, 2.25, -6.324], [-4.5, 6.751, -4.631], [-4.5, 2.25, -4.631], [-9.0, 2.25, -4.631], [-9.0, -2.25, -4.631], [-4.5, 0.0, -2.94], [-4.5, 4.501, -2.94], [0.0, 0.0, -2.94], [-9.0, 0.0, -2.94], [-6.75, 0.0, -1.47], [-6.75, 4.501, -1.47], [-2.25, 0.0, -1.47], [-2.25, 4.501, -1.47], [-6.75, -2.25, 0.0], [-6.75, 2.25, 0.0], [-2.25, 6.751, 0.0], [-2.25, 2.25, 0.0], [-4.5, 6.751, 1.693], [-4.5, 2.25, 1.693], [-9.0, 2.25, 1.693], [-9.0, -2.25, 1.693], [-4.5, 0.0, 3.384], [-4.5, 4.501, 3.384], [0.0, 0.0, 3.384], [-9.0, 0.0, 3.384], [-6.75, 0.0, 4.854], [-6.75, 4.501, 4.854], [-2.25, 0.0, 4.854], [-2.25, 4.501, 4.854], [-6.75, -2.25, 6.324], [-6.75, 2.25, 6.324], [-2.25, 6.751, 6.324], [-2.25, 2.25, 6.324], [-4.468, 6.85, 8.057], [-4.534, 2.349, 8.058], [-9.002, 2.392, 7.958], [-9.001, -2.027, 7.971], [-0.003, 4.642, 9.853], [-4.675, 4.692, 9.925], [-4.329, 0.189, 9.927], [-9.004, -3.769, 10.056], [-7.404, 2.576, 10.932], [-1.6, 7.075, 10.93], [-6.468, -1.909, 10.951], [-2.538, 2.592, 10.951], [-9.004, 3.844, 12.152], [-1.223, 3.903, 12.25], [-7.781, -0.598, 12.25], [-3.862, 3.914, 12.29], [-5.147, -0.586, 12.292], [-6.276, 3.926, 12.279], [-2.732, -0.575, 12.276], [-9.0, 1.455, 12.371], [-5.111, 5.972, 12.527], [-3.893, 1.47, 12.528], [-7.731, -3.065, 12.534], [-1.272, 1.436, 12.534], [-2.628, 5.95, 12.606], [-6.378, 1.45, 12.609], [-1.278, 7.402, 14.005], [-0.004, 2.872, 14.004], [-7.731, 2.9, 14.009], [-2.554, 2.901, 14.03], [-6.456, -1.6, 14.034], [-5.117, 2.889, 14.047], [-3.891, -1.611, 14.046], [-9.002, -4.059, 14.325], [-1.267, 4.975, 14.344], [-7.739, 0.473, 14.347], [-2.578, 0.469, 14.371], [-6.432, 4.971, 14.375], [-3.894, 4.964, 14.396], [-5.116, 0.462, 14.4], [-9.007, 1.892, 15.811], [-7.739, -2.616, 15.824], [-2.567, 6.391, 15.81], [-1.272, 1.886, 15.817], [-5.162, 6.393, 15.828], [-3.843, 1.892, 15.826], [-6.441, 1.89, 15.812], [-9.005, -0.541, 16.143], [-7.717, 3.954, 16.15], [-2.561, 3.96, 16.155], [-1.293, 8.456, 16.145], [-5.16, 3.952, 16.172], [-3.844, -0.551, 16.172], [-6.448, -0.545, 16.163], [-1.293, 5.371, 17.622], [-9.013, -3.642, 17.627], [-3.858, 5.369, 17.622], [-2.569, 0.867, 17.628], [-6.438, 5.37, 17.628], [-5.14, 0.869, 17.617], [-7.721, 0.868, 17.622], [-1.298, 2.932, 17.946], [-9.01, 2.931, 17.951], [-3.852, 2.94, 17.946], [-2.576, 7.431, 17.948], [-6.426, 2.929, 17.946], [-5.145, -1.568, 17.95], [-7.724, -1.57, 17.957], [-2.576, 4.344, 19.428], [-1.307, -0.159, 19.417], [-5.145, 4.344, 19.423], [-3.86, -0.162, 19.433], [-7.706, 4.348, 19.4], [-6.417, -0.154, 19.408], [-9.024, -0.151, 19.4], [-2.594, 1.913, 19.755], [-1.306, 6.41, 19.759], [-5.126, 1.913, 19.749], [-3.86, 6.41, 19.764], [-7.708, 1.908, 19.746], [-6.419, -2.591, 19.758], [-9.022, -2.593, 19.747]]}, "structure_relaxed_in_r2scan": {"lattice_angstrom": [[0.0, 9.002, 0.0], [-9.0, -4.501, 0.0], [-1.618, 1.345, 39.068]], "species": ["Co", "Co", "Co", "Co", "Co", "Co", "Co", "Co", "Co", "Co", "Co", "Co", "Co", "Co", "Co", "Co", "Co", "Co", "Co", "Co", "Co", "Co", "Co", "Co", "Co", "Co", "Co", "Co", "Se", "Se", "Se", "Se", "Cd", "Cd", "Cd", "Cd", "Te", "Te", "Te", "Te", "Cd", "Cd", "Cd", "Cd", "Se", "Se", "Se", "Se", "Cd", "Cd", "Cd", "Cd", "Te", "Te", "Te", "Te", "Cd", "Cd", "Cd", "Cd", "Se", "Se", "Se", "Se", "Cd", "Cd", "Cd", "Cd", "Te", "Te", "Te", "Te", "Cd", "Cd", "Cd", "Cd", "Se", "Se", "Se", "Se", "Cd", "Cd", "Cd", "Cd", "Te", "Te", "Te", "Te", "Cd", "Cd", "Cd", "Cd", "Se", "Se", "Se", "Se", "Co", "Co", "Co", "Co", "Co", "Co", "Co", "Co", "Co", "Co", "Co", "Co", "Co", "Co", "Co", "Co", "Co", "Co", "Co", "Co", "Co", "Co", "Co", "Co", "Co", "Co", "Co", "Co", "Co", "Co", "Co", "Co", "Co", "Co", "Co", "Co", "Co", "Co", "Co", "Co", "Co", "Co", "Co", "Co", "Co", "Co", "Co", "Co", "Co", "Co", "Co", "Co", "Co", "Co", "Co", "Co", "Co", "Co", "Co", "Co", "Co", "Co", "Co", "Co", "Co", "Co", "Co", "Co", "Co", "Co"], "cartesian_positions_angstrom": [[-7.371, 2.137, -17.484], [-6.112, -2.361, -17.488], [-8.689, -2.381, -17.435], [-4.788, 2.121, -17.434], [-0.976, 6.611, -17.385], [-3.504, 6.615, -17.388], [-2.239, 2.134, -17.454], [-7.364, -0.304, -17.078], [-6.113, 4.2, -17.082], [-8.7, 4.2, -17.074], [-4.773, -0.3, -17.077], [-0.976, 4.177, -17.031], [-3.494, 4.175, -17.03], [-2.234, -0.269, -17.053], [-8.625, 1.182, -15.626], [-4.856, 5.682, -15.636], [-6.128, 1.156, -15.6], [-7.355, -3.345, -15.594], [-3.475, 1.188, -15.54], [-1.01, 1.196, -15.546], [-2.241, 5.68, -15.366], [-7.374, 3.162, -15.266], [-6.101, -1.345, -15.27], [-8.532, -1.327, -15.272], [-4.95, 3.171, -15.272], [-1.028, 7.714, -15.222], [-3.457, -1.285, -15.22], [-2.241, 3.221, -15.133], [-4.858, 0.073, -13.841], [-8.645, 4.574, -13.844], [-0.621, 4.566, -13.789], [-3.869, 4.569, -13.793], [-2.244, 2.013, -12.759], [-6.682, 2.299, -12.825], [-6.803, -2.205, -12.833], [-2.239, 7.01, -12.748], [-8.954, 2.288, -10.972], [-4.53, -2.209, -10.975], [-4.489, 2.259, -10.938], [0.005, 2.256, -10.941], [-0.021, 4.536, -9.273], [-4.47, 4.543, -9.274], [-4.53, 0.01, -9.233], [-8.962, 4.51, -9.233], [-6.778, 0.004, -7.782], [-6.713, 4.505, -7.783], [-2.246, 0.002, -7.8], [-2.246, 4.508, -7.785], [-6.75, -2.25, -6.324], [-6.75, 2.25, -6.324], [-2.25, 6.751, -6.324], [-2.25, 2.25, -6.324], [-4.5, 6.751, -4.631], [-4.5, 2.25, -4.631], [-9.0, 2.25, -4.631], [-9.0, -2.25, -4.631], [-4.5, 0.0, -2.94], [-4.5, 4.501, -2.94], [0.0, 0.0, -2.94], [-9.0, 0.0, -2.94], [-6.75, 0.0, -1.47], [-6.75, 4.501, -1.47], [-2.25, 0.0, -1.47], [-2.25, 4.501, -1.47], [-6.75, -2.25, 0.0], [-6.75, 2.25, 0.0], [-2.25, 6.751, 0.0], [-2.25, 2.25, 0.0], [-4.5, 6.751, 1.693], [-4.5, 2.25, 1.693], [-9.0, 2.25, 1.693], [-9.0, -2.25, 1.693], [-4.5, 0.0, 3.384], [-4.5, 4.501, 3.384], [0.0, 0.0, 3.384], [-9.0, 0.0, 3.384], [-6.75, 0.0, 4.854], [-6.75, 4.501, 4.854], [-2.25, 0.0, 4.854], [-2.25, 4.501, 4.854], [-6.75, -2.25, 6.324], [-6.75, 2.25, 6.324], [-2.25, 6.751, 6.324], [-2.25, 2.25, 6.324], [-4.468, 6.837, 8.057], [-4.533, 2.333, 8.059], [-9.0, 2.339, 7.934], [-9.001, -2.084, 8.018], [-0.017, 4.593, 9.89], [-4.563, 4.649, 9.926], [-4.439, 0.147, 9.938], [-9.002, -4.229, 9.797], [-7.285, 2.431, 10.928], [-1.732, 6.957, 10.912], [-6.512, -2.063, 10.979], [-2.492, 2.439, 10.983], [-9.014, 3.785, 12.241], [-1.21, 3.821, 12.39], [-7.81, -0.685, 12.39], [-3.855, 3.849, 12.369], [-5.17, -0.652, 12.374], [-6.274, 3.848, 12.414], [-2.745, -0.651, 12.418], [-9.008, 1.36, 12.467], [-5.128, 5.873, 12.706], [-3.888, 1.375, 12.704], [-7.78, -3.191, 12.705], [-1.233, 1.306, 12.71], [-2.627, 5.829, 12.774], [-6.388, 1.323, 12.794], [-1.272, 7.344, 14.152], [-0.013, 2.781, 14.198], [-7.758, 2.846, 14.15], [-2.555, 2.809, 14.202], [-6.468, -1.692, 14.205], [-5.126, 2.82, 14.206], [-3.894, -1.683, 14.202], [-9.01, -4.131, 14.599], [-1.268, 4.913, 14.527], [-7.751, 0.406, 14.532], [-2.568, 0.398, 14.576], [-6.451, 4.896, 14.574], [-3.884, 4.879, 14.602], [-5.129, 0.376, 14.609], [-9.007, 1.873, 16.022], [-7.735, -2.658, 16.052], [-2.568, 6.346, 16.01], [-1.29, 1.84, 16.052], [-5.166, 6.356, 16.043], [-3.852, 1.857, 16.048], [-6.45, 1.838, 16.013], [-9.01, -0.567, 16.438], [-7.716, 3.903, 16.458], [-2.559, 3.923, 16.438], [-1.299, 8.403, 16.459], [-5.16, 3.917, 16.456], [-3.857, -0.586, 16.461], [-6.453, -0.583, 16.448], [-1.289, 5.41, 17.875], [-9.009, -3.617, 17.893], [-3.858, 5.393, 17.869], [-2.579, 0.888, 17.89], [-6.435, 5.403, 17.887], [-5.146, 0.893, 17.876], [-7.721, 0.899, 17.877], [-1.291, 2.974, 18.31], [-9.008, 2.971, 18.333], [-3.856, 2.98, 18.307], [-2.58, 7.458, 18.323], [-6.426, 2.962, 18.315], [-5.144, -1.533, 18.316], [-7.718, -1.531, 18.323], [-2.572, 4.459, 19.746], [-1.31, -0.058, 19.758], [-5.143, 4.459, 19.748], [-3.859, -0.069, 19.768], [-7.701, 4.447, 19.744], [-6.411, -0.054, 19.748], [-9.013, -0.051, 19.737], [-2.579, 2.02, 20.149], [-1.303, 6.517, 20.184], [-5.127, 2.018, 20.15], [-3.86, 6.499, 20.174], [-7.698, 2.002, 20.156], [-6.409, -2.475, 20.18], [-9.016, -2.498, 20.149]]}}], "notes_on_the_results": {"notes": ["in cell 1 the two interfaces together are rich in the semiconductor's anions, as the search could choose among a face's endings and add atoms; a real contact with fewer to draw on could have another barrier", "the search could add or remove atoms at the chemical potentials given, as if from a reservoir, and the interface energy includes what that gained; had the two crystals been their only source, with pure elements left over or the alloy's proportions shifted, the same cells would give 1.64 J/m², or less if those elements reacted in turn", "along (001) this ordered alloy is a stack of pure planes, and the search tried only three of each face's four endings, so which parent compound's layer meets the contact, and a surplus of up to a plane, may come from that limit or from only a slight preference", "the learned potential has no spin; in r²SCAN the moments were started parallel, and some may have turned over; no other start was tried, though another order may lie lower, and the real crystal may be antiferromagnetic or nonmagnetic"]}, "run_times": ["structure search with the learned potential PET-MAD, 2 runs (166 to 190 atoms): 725 to 1,008 s each on 16 vCPUs (Intel Xeon).", "r²SCAN relaxation in our DFT code (166 atoms): 1,172 s on 60 vCPUs (Intel Xeon).", "r²SCAN single point in our DFT code (166 atoms): 841 s on 60 vCPUs (Intel Xeon).", "r²SCAN single point in our DFT code, with no result as it stopped with an error, 2 runs: 13 s each on 60 vCPUs (Intel Xeon).", "r²SCAN relaxation of the bulk contact, strained and unstrained, in our DFT code (2 atoms): 122 s on 4 vCPUs (AMD EPYC)."]}